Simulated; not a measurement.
{"formula": "Ba2CaCu4O8", "space_group": "Cmmm", "property": "relaxed structure and formation energy", "method": {"name": "r²SCAN", "program": "dft", "known_error": "On oxides and halides in our tests, it missed measured formation enthalpies by 0.07 eV per atom and volumes by 1% on average. Its competing phases and elements may have used any of our builds. Put on one zero, their energies agreed within 0.13 meV per atom in nine of ten, but about one magnetic run in fifty ended in another state."}, "notes": ["A learned potential took the relaxation's first steps, and DFT finished it. No distortion of lower symmetry was looked for, except any that an order of spins or orbitals brings, so the crystal may be unstable against one.", "The hull is built from a list of measured and predicted phases of these elements, in the same method. Most of those were relaxed by a learned potential and then loosely by DFT, which in a few left the potential's cell as it was.", "In our tests the cohesive energies of 22 transition metals missed by 0.4 eV per atom on average, and a compound carries its elements' errors in proportion.", "The states at the Fermi level are averaged over about 0.1 eV.", "A label such as Cu1 counts that element's sites, in the structure's order.", "The formation energy is relative to bcc Ba, fcc Ca, fcc Cu and O₂ molecules.", "Our list of phases has no other structure of this formula, so none was compared.", "Without a U, r²SCAN can turn an insulating oxide or halide with moments into a metal.", "r²SCAN can give a metal moments that are too large, or that the real one lacks, and can choose the wrong order."], "caution": "Some of these results are doubtful; see the notes after them.", "structure": {"cell": {"a": 3.805, "b": 27.518, "c": 3.835}, "sites": [["Ba", "4i", 0, 0.1325, 0], ["Ca", "2a", 0, 0, 0], ["Cu", "4j", 0, 0.2874, 0.5], ["Cu", "4j", 0, 0.4386, 0.5], ["O", "4i", 0, 0.4439, 0], ["O", "4j", 0, 0.0554, 0.5], ["O", "4j", 0, 0.2195, 0.5], ["O", "4j", 0, 0.353, 0.5]], "relaxed_in": "r²SCAN", "before_relaxation": {"source": "a calculated one, made by putting other elements into a structure from the Materials Project or the Crystallography Open Database and relaxing it with the learned potential PET-OMat", "space_group": "Cmmm", "cell": {"a": 3.858, "b": 27.873, "c": 3.884}, "sites": [["Ba", "4i", 0, 0.1327, 0], ["Ca", "2a", 0, 0, 0], ["Cu", "4j", 0, 0.2871, 0.5], ["Cu", "4j", 0, 0.4377, 0.5], ["O", "4i", 0, 0.4439, 0], ["O", "4j", 0, 0.0551, 0.5], ["O", "4j", 0, 0.2194, 0.5], ["O", "4j", 0, 0.3528, 0.5]]}}, "values": {"formation_energy_eV_per_atom": -1.686, "energy_above_hull_meV_per_atom": 30, "cohesive_energy_eV_per_atom": 4.65, "band_gap_eV": 0.0, "states_at_fermi_level_per_eV_per_atom": 0.23, "unenhanced_sommerfeld_coefficient_mJ_per_K2_per_mol_of_atoms": 0.54, "density_g_per_cm3": 5.76, "volume_Å3_per_atom": 13.39, "magnetic_order": "antiferromagnetic", "kind_of_order_is_decided_in_this_method": false, "net_moment_μB_per_formula_unit": 0.0, "dimensions_of_bonding": 3, "is_polar": false, "nearest_neighbours_Å": {"Cu–O": 1.81, "Ca–O": 2.45, "Ba–O": 2.73}, "neighbours": {"Ba": "10 O at 2.73 to 3.07 Å", "Ca": "8 O at 2.45 Å [CaO₈ cube]", "Cu1": "4 O (1 at 1.81, 1 at 1.87 and 2 at 1.91 Å) [CuO₄ square, angles 84 to 96°]", "Cu2": "5 O (2 at 1.91, 2 at 1.92 and 1 at 2.35 Å) [CuO₅ square pyramid]", "O1 and O2": "2 Cu at 1.91 to 1.92 Å (170 to 171° apart), 2 Ca at 2.45 Å and 2 Ba at 2.84 to 2.86 Å", "O3": "3 Cu (1 at 1.87 and 2 at 1.91 Å) and 2 Ba at 3.07 Å", "O4": "2 Cu at 1.81 and 2.35 Å (180° apart) and 4 Ba at 2.73 Å"}, "shortest_distances_of_other_pairs_Å": {"Cu–Cu": 2.8, "Ca–Cu": 3.19, "Ba–Cu": 3.33, "Ba–Ca": 3.65, "Ba–Ba": 3.81, "Ca–Ca": 3.81}, "lowest_mixture_of_other_formulas": [{"formula": "Ba2Cu3O6", "space_group": "P2/m", "share_of_atoms": 0.733, "formation_energy_eV_per_atom": -1.609, "structure_is_from": "Alexandria"}, {"formula": "Ca2CuO3", "space_group": "Immm", "share_of_atoms": 0.16, "formation_energy_eV_per_atom": -2.418, "structure_is_from": "the Materials Project"}, {"formula": "CaCu3O4", "space_group": "Pm-3n", "share_of_atoms": 0.107, "formation_energy_eV_per_atom": -1.402, "structure_is_from": "the Materials Project"}], "energy_above_that_mixture_meV_per_atom": 30}, "notes_on_the_results": {"notes": ["Through its 10 O, Ba shares faces with 4 Ba, 1 Ca and 4 Cu, edges with 4 Cu, and corners with 4 Ba, 4 Ca and 2 Cu. Through its 8 O, Ca shares faces with 2 Ba, edges with 4 Ca and 8 Cu, and corners with 8 Ba. Through its 4 O, Cu1 shares edges with 4 Ba and 2 Cu, and corners with 2 Ba and 3 Cu (Cu–O–Cu 169 to 180°). Through its 5 O, Cu2 shares faces with 4 Ba, edges with 4 Ca, and corners with 5 Cu (Cu–O–Cu 170 to 180°).", "The magnetic order is undecided, since the lowest states are too close to rank with confidence."]}, "run_times": {"relaxation_and_ground_state": ["The learned potential PET-MAD, first guess at the structure, which DFT may not use (15 atoms): 20 s on 4 vCPUs (AMD EPYC).", "r²SCAN single point, 7 runs (15 atoms): from 13 s (120 k-points, light settings) to 34 s (120 k-points, spin-polarised, light settings) on 4 vCPUs (AMD EPYC), summing to 2.9 min.", "r²SCAN single point, 11 runs: from 10 s (15 atoms, 200 k-points, spin-polarised, light settings) to 74 s (15 atoms, 585 k-points, spin-polarised) on 16 vCPUs, summing to 5.5 min.", "r²SCAN relaxation, 2 runs (15 atoms, spin-polarised, 5 steps): 16 s (200 k-points) and 59 s (585 k-points) on 16 vCPUs (AMD EPYC).", "r²SCAN single point with band energies (15 atoms, 585 k-points, bands at 206 k-points, spin-polarised): 77 s on 16 vCPUs (AMD EPYC).", "Together these used 2.4 vCPU-hours."]}}